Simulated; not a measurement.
{"formula": "SrCr10O15", "space_group": "Cmce", "property": "electric field gradients and quadrupole couplings", "method": {"name": "r²SCAN+U (U = 1 eV on Cr)", "program": "dft", "known_error": "In our tests on 74 crystals, none a known magnet or with a U, 83 quadrupole couplings lay typically 10% from the measured ones, but small ones can be far off, and in four salts with nearly degenerate d orbitals Fe's Mössbauer splittings were mostly 1.6 to 3 times too large."}, "notes": ["The gradients are for atoms at rest. Vzz is the tensor's principal value of largest size. A coupling is the size of eQVzz/h, for the isotope's tabulated quadrupole moment Q (Stone, IAEA, INDC(NDS)-0833, 2021). A site's number counts its element's sites in the structure's order.", "The remaining notes are on the crystal's structure and ground state.", "In our tests on oxides, the gap in r²SCAN with a U missed measured ones by 0.5 eV on average, and was about as often too wide as too narrow.", "r²SCAN+U can choose the wrong magnetic order, or give one to a crystal that really has none."], "caution": "The crystal's structure or ground state is in some doubt; see the notes after the results.", "values": {"sites": {"Sr": {"Vzz_1e21_V_per_m2": -9.25, "asymmetry": 0.3, "isotope": "87Sr", "quadrupole_coupling_size_MHz": 68.2, "highest_NQR_line_MHz": 11.3}, "Cr1": {"Vzz_1e21_V_per_m2": -5.56, "asymmetry": 0.29, "isotope": "53Cr", "quadrupole_coupling_size_MHz": 20.2, "highest_NQR_line_MHz": 10.2}, "Cr2": {"Vzz_1e21_V_per_m2": -2.71, "asymmetry": 0.55, "isotope": "53Cr", "quadrupole_coupling_size_MHz": 9.82, "highest_NQR_line_MHz": 5.15}, "Cr3": {"Vzz_1e21_V_per_m2": 1.13, "asymmetry": 0.74, "isotope": "53Cr", "quadrupole_coupling_size_MHz": 4.1, "highest_NQR_line_MHz": 2.23}, "O1": {"Vzz_1e21_V_per_m2": 2.32, "asymmetry": 0.25, "Vzz_axis": "at 46° to its shortest bond (to Cr)", "isotope": "17O", "quadrupole_coupling_size_MHz": 1.44, "highest_NQR_line_MHz": 0.425}, "O2": {"Vzz_1e21_V_per_m2": 3.44, "asymmetry": 0.33, "Vzz_axis": "towards a neighbouring Cr", "isotope": "17O", "quadrupole_coupling_size_MHz": 2.13, "highest_NQR_line_MHz": 0.625}, "O3": {"Vzz_1e21_V_per_m2": -5.38, "asymmetry": 0.21, "Vzz_axis": "at 72° to its shortest bond (to Cr)", "isotope": "17O", "quadrupole_coupling_size_MHz": 3.33, "highest_NQR_line_MHz": 0.989}, "O4": {"Vzz_1e21_V_per_m2": -4.15, "asymmetry": 0.39, "Vzz_axis": "at 82° to its shortest bond (to Cr)", "isotope": "17O", "quadrupole_coupling_size_MHz": 2.57, "highest_NQR_line_MHz": 0.749}, "O5": {"Vzz_1e21_V_per_m2": 2.56, "asymmetry": 0.66, "Vzz_axis": "towards a neighbouring Cr", "isotope": "17O", "quadrupole_coupling_size_MHz": 1.58, "highest_NQR_line_MHz": 0.443}, "O6": {"Vzz_1e21_V_per_m2": 2.01, "asymmetry": 0.1, "isotope": "17O", "quadrupole_coupling_size_MHz": 1.25, "highest_NQR_line_MHz": 0.373}}}, "structure": {"cell": {"a": 11.47, "b": 10.147, "c": 9.369}, "sites": [["Sr", "4a", 0, 0, 0], ["Cr", "8f", 0, 0.1844, 0.3655], ["Cr", "16g", 0.1262, 0.0824, 0.6444], ["Cr", "16g", 0.2452, 0.1644, 0.1161], ["O", "4b", 0.5, 0, 0], ["O", "8d", 0.2533, 0, 0], ["O", "8e", 0.25, 0.3166, 0.25], ["O", "8f", 0, 0.1409, 0.7666], ["O", "16g", 0.1284, 0.2365, 0.5055], ["O", "16g", 0.1299, 0.0922, 0.2562]], "relaxed_in": "r²SCAN+U (U = 1 eV on Cr)", "starting_structure": "a measured one from the Crystallography Open Database"}, "ground_state": {"method": "r²SCAN+U", "program": "dft", "energy_above_hull_meV_per_atom": 65, "magnetic_order": "antiferromagnetic"}, "notes_on_the_results": {"notes": ["By Löwdin's projections, O2's p orbital along the axis of Vzz holds 1.64 electrons, and the two across it 1.73 each on average; O3's p orbital along the axis of Vzz holds 1.76 electrons, and the two across it 1.64 each on average; O4's p orbital along the axis of Vzz holds 1.76 electrons, and the two across it 1.65 each on average. These counts move charge from anions to cations, so they compare only between sites with like neighbours, and to about 0.03 electron. In our tests an imbalance of under 0.2 electron followed the gradient poorly.", "The gradients are those of the magnetic state, whose order, uneven filling of the orbitals or slight distortion can give a site a gradient or an asymmetry that the structure's symmetry forbids. Where it makes a site's atoms differ, the largest is given. Vzz runs from +1.77 to +2.56 at O5, from +1.95 to +2.01 at O6, from −2.71 to +2.53 at Cr2 and from −1.07 to +1.13 at Cr3. An NQR line leaves out the hyperfine field of that order, which would split it.", "The remaining notes are on the crystal's structure and ground state.", "The lowest calculated mixture of competing phases rests on the fitted energy of Cr, with which that metal's compounds are usually off by 0.1 eV for each of its atoms, and seldom by over 0.3. Alloys and other metal-rich compounds of Cr are left out in r²SCAN+U, and one of them might lower the mixture.", "In its magnetic order, a distortion strains the crystal by up to 0.4% and shifts atoms by up to 0.06 Å, which is averaged out in the structure that is given.", "The electrons with a U may settle in several states, and this is the lowest that a search found in this cell."]}, "run_times": {"this_property": ["r²SCAN+U single point with electric field gradients (104 atoms, 96 k-points, spin-polarised): 12 min on 32 vCPUs (AMD EPYC).", "r²SCAN+U single point (104 atoms, 96 k-points, spin-polarised): 11 min on 32 vCPUs (Intel Xeon).", "Together these used 12 vCPU-hours."]}}